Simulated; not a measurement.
{"formula": "La4Co2Ni5", "space_group": "P2/m", "property": "magnetic ground state among collinear orders", "method": {"name": "r²SCAN", "program": "dft", "known_error": "On metals of V to Ni other than oxides and halides in our tests, it told rightly whether a magnet has a net moment or is an antiferromagnet in 82 of 96, made strong magnets' net moments 14% too large on average, and gave moments to 13 of 22 that have no magnetic order. Its competing phases and elements may have used any of our builds. Put on one zero, their energies agreed within 0.13 meV per atom in nine of ten, but about one magnetic run in fifty ended in another state."}, "notes": ["The moments are spins alone, and a site's is that within a sphere whose radius is about 0.4 of its atom's shortest bond.", "A label such as Ni2 counts that element's sites, in the structure's order.", "r²SCAN puts the magnetic metals Cr, Fe and Co too low in energy beside many of their compounds, so one that has been made can seem unstable, most of all where that element is among its competing phases.", "Plain r²SCAN's moments in the antiferromagnetic metals that we tested were about right where the measured ones are large, but 1 to 2 μB too high where those are about 2 μB or less. Plain r²SCAN also gives moments, small or large, to many metals that have no magnetic order."], "caution": "Some of these results are doubtful; see the notes after them.", "structure": {"cell": {"a": 6.545, "b": 4.135, "c": 7.789, "beta": 91.78}, "sites": [["La", "2m", 0.2366, 0, 0.6151], ["La", "2m", 0.262, 0, 0.1145], ["Co", "2n", 0.4147, 0.5, 0.3752], ["Ni", "1b", 0, 0.5, 0], ["Ni", "2n", 0.0489, 0.5, 0.3145], ["Ni", "2n", 0.3358, 0.5, 0.8546]], "relaxed_in": "r²SCAN", "starting_structure": "a calculated one from the Alexandria database"}, "values": {"magnetic_order": "antiferromagnetic", "kind_of_order_is_decided_in_this_method": true, "net_moment_μB_per_formula_unit": 0.0, "site_moments_μB": {"Co": [1.59, -1.59], "Ni2": [0.16, -0.16], "Ni3": [0.14, -0.14]}, "list_of_orders": [{"order": "the ground state's order (spins opposed in none of the Co–Co pairs at 2.21 Å, all at 4.14 Å, none at 5.83 Å and all at 5.97 Å)", "energy_meV_per_magnetic_atom": -6.0}, {"order": "spins opposed in none of the Co–Co pairs at 2.21 Å, none at 4.14 Å, all at 5.83 Å and none at 5.97 Å", "energy_meV_per_magnetic_atom": -1.8}, {"order": "parallel spins", "energy_meV_per_magnetic_atom": 0}, {"order": "spins opposed in none of the Co–Co pairs at 2.21 Å, none at 4.14 Å, none at 5.83 Å and all at 5.97 Å", "energy_meV_per_magnetic_atom": 1.7}, {"order": "spins opposed in all of the Co–Co pairs at 2.21 Å, none at 4.14 Å, all at 5.83 Å and none at 5.97 Å (1.1 μB on Co)", "energy_meV_per_magnetic_atom": 177}]}, "ground_state": {"method": "r²SCAN", "program": "dft", "energy_above_hull_meV_per_atom": 110}, "notes_on_the_results": {"notes": ["By their coarse meshes of k-points, the list's energies can be several meV off.", "Spins are parallel out to 2.21 Å, and opposed in all of the Co–Co pairs at 4.13 Å and in all at 4.69 Å. The spins form (011) layers 0.9 to 2.7 Å apart, two up and two down.", "This is the lowest state found from 17 collinear starts. The list's distances and energies, per Co, are from rougher runs with fewer k-points, on the structure relaxed from parallel spins. With the two compared states relaxed and with the full k-points, this state lies 8.0 meV per Co below parallel spins. The list leaves out further states, from +2.5 up."]}}